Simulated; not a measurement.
{"formula": "Sc2O3", "space_group": "R-3", "property": "orbital make-up of the electronic states", "method": {"name": "r²SCAN, with Löwdin's projections of the states", "program": "our DFT code", "known_error": "In our tests on 61 crystals, our DFT code and VASP agreed within 0.05 eV on a centre and 1 point on a share nine times in ten, but another choice of orbitals often changes a share by 10 to 60% of itself, and typically moves a centre by 0.1 eV, or by 0.3 for an early metal's d and 0.7 for a metal's p."}, "notes": ["Our DFT code projects the states on free atoms' orbitals, made orthogonal by Löwdin's method, and our own script averages over energy, so counts and shares are approximate.", "A shell's centre is the mean energy of the middle 80% of its filled states, over all its element's atoms, and its marks are the means around their 10% and 90% points. Its count includes its share of the bonds, so a formally empty shell has one too.", "What a shell has below the lowest energy that is counted, as in the 2s bands of N, O and F, is left out, so its count can be short.", "Energies are from the valence-band top, and states are counted down to −12 eV. A shell may have gaps between its marks, so its centre is a mean and needn't be a level. Weight in a distant band can pull a mark far out, and the centre too.", "The shares of the highest filled and the lowest empty state are means over any states that are degenerate with them. Those within 0.3 eV can differ, since a flatter band nearby can outweigh that state.", "The rest of the states lies in shells that aren't named, such as most elements' outer s, or in no orbital, as between the atoms. Most metals' empty p shells aren't projected on, so their neighbours' counts and shares take in part of that weight.", "The d shell of Sc is wide enough to take in part of the neighbours' states, so its weight in the filled states can be too high.", "The remaining notes are on the crystal's structure and ground state.", "The gap in r²SCAN is typically 20 to 30% too narrow, by our tests."], "caution": "The crystal's structure or ground state is in some doubt; see the notes after the results.", "structure": {"cell": {"a": 5.385, "c": 14.69}, "sites": [["Sc", "3a", 0, 0, 0], ["Sc", "3b", 0, 0, 0.5], ["Sc", "6c", 0, 0, 0.2002], ["O", "18f", 0.0169, 0.3069, 0.0942]], "relaxed_in": "r²SCAN", "starting_structure": "a calculated one from the Alexandria database"}, "values": {"filled_shells": {"Sc 3d": {"electrons_per_atom": 1.2, "centre_eV": -2.08, "lower_mark_eV": -3.2, "upper_mark_eV": -0.8}, "O 2p": {"electrons_per_atom": 5.0, "centre_eV": -1.57, "lower_mark_eV": -3.0, "upper_mark_eV": -0.3}}, "shares_within_0.3_eV_of_the_valence_band_top_percent": {"O 2p": 94, "Sc 3d": 4, "the rest": 2}, "shares_within_0.3_eV_of_the_conduction_band_bottom_percent": {"Sc 3d": 88, "O 2p": 8, "the rest": 4}, "shares_of_the_highest_filled_state_percent": {"O 2p": 96, "Sc 3d": 2, "the rest": 1}, "shares_of_the_lowest_empty_state_percent": {"Sc 3d": 89, "O 2p": 8, "the rest": 3}}, "ground_state": {"method": "r²SCAN", "program": "our DFT code", "energy_above_hull_meV_per_atom": 97, "magnetic_order": "none"}, "notes_on_the_results": {"notes": ["The remaining notes are on the crystal's structure and ground state.", "The crystal lies 97 meV per atom above another structure of this formula, a measured one (COD 4501808) in space group Ia-3."]}, "run_times": {"this_property": ["Our DFT code, r²SCAN single point with density of states (10 atoms, 6×6×6 k-mesh, 13×13×13 k-mesh for the density of states): 15 s on 16 vCPUs (AMD EPYC)."]}}